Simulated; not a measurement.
{"formula": "SnS2", "space_group": "R-3m", "property": "Seebeck coefficient against doping and temperature", "of": {"carriers": "electrons"}, "method": {"name": "Boltzmann equation at a constant relaxation time, on HSE06's bands with spin–orbit coupling", "program": "The DFT code and BoltzTraP2 26.3.1", "known_error": "In our only tests with gaps over 1 eV in r²SCAN, on three oxides and TiCoSb, whose gaps reach 2.2 eV, it fell short of all 14 measured coefficients, typically by a third. Our tests had bands that were fitted to HSE06's levels at fewer k-points. Our checks add no k-points between the lines that a note describes, so a value can occasionally be off by several times what they show, above all where many bands cross near an edge, as in a supercell."}, "notes": ["Each mass is that of one parabolic band with as many electrons and the same conductivity or Seebeck coefficient.", "The values without an axis are for grains of all orientations side by side.", "While one sign of carrier conducts, the coefficient depends on how the relaxation time changes with energy, and not on its length. The second set of values has scattering in proportion to the density of states, which in doped crystals missed measurements by more, nearly always falling short, and sometimes had the wrong sign.", "The highest power factor is sought among the dopings of 10¹⁷ to 10²¹ per cm³ that give the coefficient the carriers' own sign, and leave the Fermi level within 0.5 eV of the gap.", "Doping only moves the Fermi level in the static crystal's bands, which is crude at 10²¹ per cm³. Phonon drag and polarons are left out, and whether the crystal can be so doped or so heated isn't calculated.", "The remaining notes are on the crystal's structure and ground state.", "The gap in r²SCAN+rVV10 is typically 20 to 30% too narrow, by our tests."], "structure": {"cell": {"a": 3.661, "c": 53.699}, "sites": [["Sn", "3a", 0, 0, 0], ["Sn", "6c", 0, 0, 0.4445], ["S", "6c", 0, 0, 0.1385], ["S", "6c", 0, 0, 0.2494], ["S", "6c", 0, 0, 0.3606]], "relaxed_in": "r²SCAN+rVV10", "starting_structure": "a calculated one from the Materials Cloud three-dimensional crystals database, as copied in the data set Massive Atomic Diversity"}, "values": {"net_doping_per_cm3": [1e+18, 1e+19, 1e+20, 1e+21], "seebeck_coefficient_microvolt_per_K": {"300 K": [-561, -364, -177, -43], "600 K": [-646, -448, -253, -85], "900 K": [-694, -495, -299, -119]}, "seebeck_coefficient_with_scattering_by_density_of_states_microvolt_per_K": {"300 K": [-520, -323, -142, -30], "600 K": [-607, -409, -217, -58], "900 K": [-655, -457, -261, -86]}, "seebeck_coefficient_by_axis_microvolt_per_K": {"a": {"300 K": [-564, -366, -179, -44], "600 K": [-648, -450, -256, -87], "900 K": [-696, -498, -301, -121]}, "c": {"300 K": [-534, -338, -158, -18], "600 K": [-615, -417, -223, -49], "900 K": [-654, -456, -259, -74]}}, "conductivity_over_relaxation_time_1e18_per_ohm_m_s": {"300 K": [0.054, 0.54, 5.3, 50], "600 K": [0.052, 0.52, 5.2, 49], "900 K": [0.051, 0.51, 5.0, 48]}, "conductivity_over_relaxation_time_by_axis_1e18_per_ohm_m_s": {"a": {"300 K": [0.073, 0.73, 7.3, 71], "600 K": [0.073, 0.73, 7.3, 70], "900 K": [0.071, 0.71, 7.1, 68]}, "c": {"300 K": [0.015, 0.14, 1.3, 7.2], "600 K": [0.011, 0.11, 1.1, 6.9], "900 K": [0.0094, 0.094, 0.9, 6.2]}}, "fermi_level_above_the_conduction_band_bottom_eV": {"300 K": [-0.11, -0.04, 0.03, 0.21], "600 K": [-0.26, -0.14, -0.01, 0.2], "900 K": [-0.44, -0.26, -0.07, 0.19]}, "conductivity_mass_in_electron_masses": {"300 K": [0.52, 0.52, 0.53, 0.57], "600 K": [0.54, 0.54, 0.54, 0.58], "900 K": [0.56, 0.56, 0.56, 0.59]}, "seebeck_mass_in_electron_masses": {"300 K": [1.7, 1.7, 1.7, 1.4], "600 K": [1.6, 1.6, 1.6, 1.5], "900 K": [1.6, 1.6, 1.6, 1.5]}, "highest_power_factor_over_relaxation_time_1e10_W_per_m_K2_s": {"300 K": 18, "600 K": 43, "900 K": 70}, "doping_at_that_power_factor_per_cm3": {"300 K": 2e+20, "600 K": 4e+20, "900 K": 6e+20}, "seebeck_coefficient_at_that_power_factor_microvolt_per_K": {"300 K": -136, "600 K": -150, "900 K": -154}, "gap_of_these_bands_eV": 2.26}, "ground_state": {"method": "r²SCAN+rVV10", "program": "dft", "energy_above_hull_meV_per_atom": 0, "magnetic_order": "none"}, "notes_on_the_results": {"notes": ["HSE06's levels were calculated at every k-point. A rough fit to them, from r²SCAN's bands, served only to choose the first of those k-points.", "The bands have a gap of 2.26 eV, against a gap of 1.71 eV in r²SCAN with spin–orbit coupling.", "The sums count the calculated bands' states within 1.2 eV of the band edges, with BoltzTraP2's limit on the Fermi function's argument (fd._FD_XMAX) set to 60. For the second set, our script finds the mean squared velocity at each energy in bins of 0.005 meV, on up to eight randomly shifted k-meshes.", "BoltzTraP2 interpolated the bands from 1,025 k-points that symmetry leaves distinct, and misses further points near the edges by about 2 meV. The crystal's lattice planes lie up to 17.9 Å apart, so each k-point near a band edge was put on a line of 16 across the zone, at right angles to those planes. As a check, the sums were repeated with lines of half as many, and with a Fourier series that is smoother from one line to the next, each time with other random shifts. That changes the given tables of Seebeck coefficients and conductivities by 3% or less, with a coefficient's size taken as at least 86 μV/K and at most 500."]}, "run_times": {"this_property": ["r²SCAN single point, 2 runs (9 atoms): 4 s (49 k-points) and 8 s (200 k-points) on 4 vCPUs (AMD EPYC).", "r²SCAN single point with band energies, 2 runs (9 atoms, 49 k-points): 6 s (bands at 28 k-points) and 8 s (bands at 39 k-points) on 4 vCPUs (AMD EPYC).", "r²SCAN+SOC single point with band energies, 4 runs (9 atoms, 49 k-points): from 10 s (bands at 28 k-points) to 28 s (bands at 167 k-points) on 16 vCPUs (AMD EPYC), summing to 68 s.", "r²SCAN+SOC single point with band energies, 2 runs (9 atoms, 49 k-points): 9 s (bands at 5 k-points) and 10 s (bands at 6 k-points) on 4 vCPUs (AMD EPYC).", "Gaussian-process model of a hybrid's correction to the bands, 4 runs: 1 to 3 s each on 4 vCPUs (Intel Xeon), summing to 8 s.", "HSE06+SOC single point with band energies, 10 runs (9 atoms, 25 k-points, light settings): from 56 s (bands at 18 k-points) to 15 min (bands at 179 k-points) on 16 vCPUs, summing to 69 min.", "BoltzTraP2, band interpolation and Boltzmann transport, 3 runs (9 atoms, 17 bands): from 29 s (517 irreducible k-points) to 70 s (1,025 irreducible k-points) on 4 vCPUs (AMD EPYC), summing to 2.7 min.", "Together these used 19 vCPU-hours."]}}